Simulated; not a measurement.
{"formula": "Ba2Sr(PO4)2", "space_group": "R-3m", "property": "Seebeck coefficient against doping and temperature", "of": {"carriers": "electrons"}, "method": {"name": "Boltzmann equation at a constant relaxation time, on r²SCAN's bands with spin–orbit coupling", "program": "The DFT code and BoltzTraP2 26.3.1", "known_error": "In our only tests with gaps over 1 eV in r²SCAN, on three oxides and TiCoSb, whose gaps reach 2.2 eV, it fell short of all 14 measured coefficients, typically by a third."}, "notes": ["BoltzTraP2 interpolated the bands from 84 k-points that symmetry leaves distinct, and misses further points near the edges by about 1 meV.", "Each mass is that of one parabolic band with as many electrons and the same conductivity or Seebeck coefficient.", "The values without an axis are for grains of all orientations side by side.", "While one sign of carrier conducts, the coefficient depends on how the relaxation time changes with energy, and not on its length. The second set of values has scattering in proportion to the density of states, which in doped crystals missed measurements by more, nearly always falling short, and sometimes had the wrong sign.", "Doping only moves the Fermi level in the static crystal's bands, which is crude at 10²¹ per cm³. Phonon drag and polarons are left out, and whether the crystal can be so doped or so heated isn't calculated.", "The remaining notes are on the crystal's structure and ground state.", "The gap in r²SCAN is typically 20 to 30% too narrow, by our tests."], "caution": "Some of these results are doubtful; see the notes after them.", "values": {"net_doping_per_cm3": [1e+18, 1e+19, 1e+20, 1e+21], "seebeck_coefficient_microvolt_per_K": {"300 K": [-624, -426, -230, -69], "600 K": [-702, -504, -308, -130], "900 K": [-756, -558, -361, -176]}, "seebeck_coefficient_with_scattering_by_density_of_states_microvolt_per_K": {"300 K": [-596, -399, -208, -34], "600 K": [-665, -466, -269, -81], "900 K": [-707, -508, -311, -121]}, "seebeck_coefficient_by_axis_microvolt_per_K": {"a": {"300 K": [-620, -422, -227, -70], "600 K": [-705, -507, -310, -137], "900 K": [-766, -568, -371, -190]}, "c": {"300 K": [-629, -430, -234, -66], "600 K": [-699, -501, -303, -119], "900 K": [-740, -541, -344, -152]}}, "conductivity_over_relaxation_time_1e18_per_ohm_m_s": {"300 K": [0.023, 0.23, 2.3, 19], "600 K": [0.02, 0.2, 2.0, 18], "900 K": [0.018, 0.18, 1.8, 17]}, "conductivity_over_relaxation_time_by_axis_1e18_per_ohm_m_s": {"a": {"300 K": [0.021, 0.21, 2.1, 18], "600 K": [0.019, 0.19, 1.8, 17], "900 K": [0.017, 0.17, 1.7, 16]}, "c": {"300 K": [0.027, 0.27, 2.7, 23], "600 K": [0.024, 0.24, 2.4, 21], "900 K": [0.02, 0.2, 2.0, 18]}}, "fermi_level_above_the_conduction_band_bottom_eV": {"300 K": [-0.13, -0.07, 0.0, 0.12], "600 K": [-0.31, -0.19, -0.06, 0.1], "900 K": [-0.51, -0.33, -0.15, 0.06]}, "conductivity_mass_in_electron_masses": {"300 K": [1.2, 1.2, 1.2, 1.4], "600 K": [1.4, 1.4, 1.4, 1.5], "900 K": [1.5, 1.6, 1.6, 1.7]}, "seebeck_mass_in_electron_masses": {"300 K": [2.7, 2.7, 2.7, 2.4], "600 K": [2.5, 2.5, 2.5, 2.5], "900 K": [2.6, 2.6, 2.6, 2.6]}, "highest_power_factor_over_relaxation_time_1e10_W_per_m_K2_s": {"300 K": 13, "600 K": 31, "900 K": 51}, "doping_at_that_power_factor_per_cm3": {"300 K": 2e+20, "600 K": 8e+20, "900 K": 1e+21}, "seebeck_coefficient_at_that_power_factor_microvolt_per_K": {"300 K": -164, "600 K": -145, "900 K": -176}, "gap_of_these_bands_eV": 6.11}, "structure": {"cell": {"a": 5.547, "c": 20.773}, "sites": [["Ba", "6c", 0, 0, 0.2072], ["Sr", "3a", 0, 0, 0], ["P", "6c", 0, 0, 0.4035], ["O", "6c", 0, 0, 0.33], ["O", "18h", 0.1521, 0.8479, 0.5712]], "relaxed_in": "r²SCAN", "starting_structure": "a calculated one from the Materials Project"}, "ground_state": {"method": "r²SCAN", "program": "dft", "energy_above_hull_meV_per_atom": 9, "magnetic_order": "none"}, "notes_on_the_results": {"notes": ["The bands have a gap of 6.11 eV, against a gap of 6.12 eV without spin–orbit coupling.", "Within 0.3 eV of their bottom, the conduction bands have minima at a point near k = (0, 0.18, 1.5) (6 valleys) and at the zone-boundary point k = (0, 0, 1.5) (one valley, 0.14 eV higher). Here k is in the reciprocal axes of the conventional cell. Valleys with a barrier of under 15 meV between them count as one.", "The highest power factor is sought among the dopings of 10¹⁷ to 10²¹ per cm³ that give the coefficient the carriers' own sign, and leave the Fermi level within 0.5 eV of the gap. At 900 K it is still rising at one of those limits."]}, "run_times": {"this_property": ["r²SCAN+SOC single point with band energies, 2 runs (13 atoms, 4×4×4 k-mesh): 14 s (bands at 32 k-points) and 18 s (bands at 72 k-points) on 16 vCPUs (AMD EPYC).", "BoltzTraP2, band interpolation and Boltzmann transport (13 atoms, 13 bands, 84 irreducible k-points): 5 s on 4 vCPUs (AMD EPYC).", "BoltzTraP2, band interpolation and search for valleys (13 atoms, 13 bands, 84 irreducible k-points): 3 s on 4 vCPUs (AMD EPYC).", "Together these used 9.1 vCPU-minutes."]}}